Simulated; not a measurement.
{"formula": "PrGa6", "space_group": "P4/nbm", "property": "relaxed structure and formation energy", "method": {"name": "r²SCAN", "program": "our DFT code", "known_error": "On compounds of trivalent lanthanides with 4f in the core in our tests, it missed measured volumes by 1.5% and five formation enthalpies by 0.1 eV per atom on average. Its competing phases and elements may have used one too. Put on one zero, their energies agreed within 0.13 meV per atom in nine of ten, but about one magnetic run in fifty ended in another state."}, "notes": ["The hull is built from a list of measured and predicted phases of these elements, in the same method. Most of those were relaxed by a learned potential and then loosely by DFT, which in a few left the potential's cell as it was.", "The states at the Fermi level are averaged over about 0.1 eV.", "A label such as Ga1 counts that element's sites, in the structure's order.", "The formation energy is relative to double hcp Pr and α-Ga.", "Our list of phases has no other structure of this formula, so none was compared.", "Pr is calculated as trivalent, with its 4f electrons held in the core, so their moment and levels are left out. Its PAW file is pslibrary's, regenerated with an added f projector that was set by agreement with VASP.", "Holding 4f in the core leaves false steps in formation energy from one lanthanide to the next. The energy above the hull mostly cancels these steps. A frozen 4f shell overstates the lanthanides' contraction. In our r²SCAN tests against measured cells, insulators' volumes were typically 2% too large with Pr or Nd and 1 to 2% too small with Dy to Tm, against 0.5% too large with Y, La or Lu."], "structure": {"origin_choice": 2, "cell": {"a": 6.043, "c": 7.62}, "sites": [["Pr", "2c", 0.75, 0.25, 0], ["Ga", "4g", 0.25, 0.25, 0.1612], ["Ga", "8m", 0.0381, 0.9619, 0.3447]], "relaxed_in": "r²SCAN", "before_relaxation": {"source": "a calculated one from the Materials Project", "space_group": "P4/nbm", "origin_choice": 2, "cell": {"a": 6.021, "c": 7.644}, "sites": [["Pr", "2c", 0.75, 0.25, 0], ["Ga", "4g", 0.25, 0.25, 0.1606], ["Ga", "8m", 0.0401, 0.9599, 0.3448]]}}, "values": {"formation_energy_eV_per_atom": -0.387, "energy_above_hull_meV_per_atom": 0, "band_gap_eV": 0.0, "states_at_fermi_level_per_eV_per_atom": 0.13, "unenhanced_sommerfeld_coefficient_mJ_per_K2_per_mol_of_atoms": 0.3, "density_g_per_cm3": 6.68, "volume_Å3_per_atom": 19.87, "magnetic_order_without_4f_moments": "none", "dimensions_of_bonding": 3, "is_polar": false, "nearest_neighbours_Å": {"Ga–Ga": 2.45, "Pr–Ga": 3.19}, "neighbours": {"Pr": "16 Ga (4 at 3.19, 8 at 3.26 and 4 at 3.60 Å)", "Ga1": "5 Ga (1 at 2.46 and 4 at 2.57 Å) and 4 Pr at 3.26 Å", "Ga2": "7 Ga (1 at 2.45, 2 at 2.57 and 4 at 3.06 Å) and 2 Pr at 3.19 and 3.60 Å [2 more Ga at 3.49 Å]"}, "lowest_mixture_of_other_formulas": [{"formula": "Pr3Ga8", "space_group": "Immm", "share_of_atoms": 0.524, "formation_energy_eV_per_atom": -0.698, "structure_is_from": "Alexandria"}, {"formula": "Ga", "share_of_atoms": 0.476}], "energy_above_that_mixture_meV_per_atom": -22}, "notes_on_the_results": {"notes": ["DFT reaches this structure both by itself and after a learned potential has taken the relaxation's first steps. No distortion of lower symmetry was looked for, except any that an order of spins or orbitals brings, so the crystal may be unstable against one.", "No moments survive from a start with parallel spins.", "Its electrons could fill whole bands, but these overlap the next by at least 1.23 eV."]}, "run_times": {"relaxation_and_ground_state": ["The learned potential PET-OMat, first guess at the structure, which DFT may not use (14 atoms): 14 s on 4 vCPUs (AMD EPYC).", "Our DFT code, r²SCAN single point, 5 runs (14 atoms): from 11 s (108 k-points, light settings) to 27 s (320 k-points) on 4 vCPUs (AMD EPYC), summing to 87 s.", "Our DFT code, r²SCAN relaxation, 2 runs (14 atoms): 13 s (320 k-points, 3 steps) and 17 s (150 k-points, 7 steps) on 16 vCPUs (AMD EPYC).", "Our DFT code, r²SCAN relaxation (14 atoms, 64 k-points, 3 steps): 19 s on 4 vCPUs (AMD EPYC).", "Our DFT code, r²SCAN single point with band energies (14 atoms, 245 k-points, bands at 90 k-points): 11 s on 16 vCPUs (AMD EPYC).", "Together these used 19 vCPU-minutes."]}}